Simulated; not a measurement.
{"formula": "CdMo6Se8", "space_group": "R-3", "property": "electric field gradients and quadrupole couplings", "method": {"name": "r²SCAN", "program": "dft", "known_error": "In our tests on 74 crystals, 83 quadrupole couplings of various elements lay typically 10% from the measured ones, and within 25% four times in five, though small ones can be far off."}, "notes": ["The gradients are for atoms at rest. Vzz is the tensor's principal value of largest size. A coupling is the size of eQVzz/h, for the isotope's tabulated quadrupole moment Q (Stone, IAEA, INDC(NDS)-0833, 2021). A site's number counts its element's sites in the structure's order."], "caution": "Some of these results are doubtful; see the notes after them.", "values": {"sites": {"Cd": {"Vzz_1e21_V_per_m2": -17.5, "asymmetry": 0.0}, "Mo": {"Vzz_1e21_V_per_m2": 2.01, "asymmetry": 0.6, "Vzz_axis": "towards a neighbouring Se", "isotope": "95Mo", "quadrupole_coupling_size_MHz": 1.07, "highest_NQR_line_MHz": 0.303}, "Se1": {"Vzz_1e21_V_per_m2": 13.9, "asymmetry": 0.0}, "Se2": {"Vzz_1e21_V_per_m2": -8.32, "asymmetry": 0.55}}}, "structure": {"cell": {"a": 9.798, "c": 11.373}, "sites": [["Cd", "3a", 0, 0, 0], ["Mo", "18f", 0.0163, 0.1658, 0.4028], ["Se", "6c", 0, 0, 0.2272], ["Se", "18f", 0.0091, 0.3804, 0.2548]], "relaxed_in": "r²SCAN", "starting_structure": "a calculated one from the Materials Project"}, "ground_state": {"method": "r²SCAN", "program": "dft", "energy_above_hull_meV_per_atom": 31, "magnetic_order": "none"}, "notes_on_the_results": {"notes": ["By Löwdin's projections, Mo's d orbitals hold 5.22 electrons, and dxy + dx²−y² − (dxz + dyz)/2 − dz² is +0.04, with z along the axis of Vzz. These counts move charge from anions to cations, so they compare only between sites with like neighbours, and to about 0.03 electron. A positive imbalance makes Vzz more positive, but uneven p orbitals, which aren't counted, often outweigh it.", "At Cd, Se1 and Se2, a coarser mesh of k-points may change the gradient by up to a quarter, or by 0.04 × 10²¹ V/m² where it is small."]}, "run_times": {"this_property": ["r²SCAN single point with electric field gradients, 2 runs (15 atoms): 13 s (275 k-points) and 23 s (648 k-points) on 16 vCPUs (AMD EPYC).", "r²SCAN single point (15 atoms, 275 k-points): 18 s on 16 vCPUs (AMD EPYC).", "Together these used 14 vCPU-minutes."]}}